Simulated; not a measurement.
{"formula": "Ba3CoTa2O9", "space_group": "P-3m1", "property": "altermagnetism and spin splitting", "method": {"name": "r²SCAN+U (U = 2.3 eV on Co)", "program": "dft", "known_error": "Its classing of a given order agreed with a second analysis for all 137 antiferromagnets in our tests, so it is as sure as the calculated order and structure."}, "notes": ["These values belong to the calculated collinear order, which may well not be the real one, and another order would have others.", "The values leave out spin–orbit coupling.", "The remaining notes are on the crystal's structure and ground state.", "In our tests on oxides, the gap in r²SCAN with a U missed measured ones by 0.5 eV on average, and was about as often too wide as too narrow.", "r²SCAN+U can choose the wrong magnetic order, or give one to a crystal that really has none."], "caution": "The crystal's structure or ground state is in some doubt; see the notes after the results.", "values": {"is_altermagnet": false, "largest_spin_moment_within_a_sphere_μB": 2.65}, "structure": {"cell": {"a": 5.781, "c": 7.12}, "sites": [["Ba", "1a", 0, 0, 0], ["Ba", "2d", "1/3", "2/3", 0.3386], ["Co", "1b", 0, 0, 0.5], ["Ta", "2d", "1/3", "2/3", 0.8245], ["O", "3e", 0.5, 0, 0], ["O", "6i", 0.1724, 0.8276, 0.6763]], "relaxed_in": "r²SCAN+U (U = 2.3 eV on Co)", "starting_structure": "a calculated one from the Materials Project"}, "ground_state": {"method": "r²SCAN+U", "program": "dft", "energy_above_hull_meV_per_atom": 0, "magnetic_order": "antiferromagnetic", "kind_of_order_is_decided_in_this_method": false}, "notes_on_the_results": {"notes": ["In the calculated order, spins are opposed in 2/3 of the Co–Co pairs at 5.78 Å and in none at 7.12 Å. The real crystal's pattern can be another.", "It isn't an altermagnet, since a translation takes one spin's atoms to the other's, which makes the two spins' bands the same at every k-point. None of the orders that were searched is one.", "The remaining notes are on the crystal's structure and ground state.", "The magnetic order is undecided, since the lowest states are too close to rank with confidence.", "The gap depends on the order: in r²SCAN+U and on the same k-points, another state, with a net moment of 3.0 μB per formula unit, has a gap that is 0.31 eV narrower."]}}